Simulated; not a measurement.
{"film": "amorphous In–Ga–Zn oxide (In:Ga:Zn = 3:1:1)", "defect": "an oxygen vacancy", "method": "Plane-wave PAW DFT in VASP 6.6.1, with the potentials In_d, Ga_d_GW, Zn, O and H, at 450 eV, in a periodic amorphous cell of about 72 metal atoms, made self-consistent at the one k-point (¼, ¼, ¼). Each run begins with a rough one in PBEsol, which in a charged cell gives a BRMIX warning, as it starts from neutral atoms. Every run is a single point at a structure that r²SCAN relaxed in our DFT code, in a cell that a learned potential had quenched. A defect's structure is a minimum from a search about one site. It needn't be the lowest there, nor its charge the stable one. The cell has one defect for about 100 O, and a uniform background cancels any charge. Its O are matched to the perfect film's by the least movement, which also names any vacant site, and a distance from the defect is from the nearest of that site and its H. r²SCAN and LAK are meta-GGAs, and HSE06 is a screened hybrid. A quadrupole coupling, as NMR sees it, is C_Q = eQV_zz/h, where V_zz is the largest principal value in size of the electric field gradient at the nucleus, with the atoms at rest and no spin. η is that tensor's asymmetry, from 0 to 1, and near 1 the sign of C_Q means little. Q is 2.85783 for ²H, −25.58 for ¹⁷O, 772 for ¹¹⁵In, 107 for ⁷¹Ga and 122 for ⁶⁷Zn, in mb (Pyykkö, Mol. Phys. 116, 1328, 2018), the last good to 8%. The cores are frozen, so their polarisation is left out. The atoms described are any H, any hydroxyl's O, the nearest metal to any H on metal and, where electrons are trapped, the nearby metal or pair of metals whose spheres gain most s electrons in r²SCAN. Beside an H, those must also match the metals that hold the electrons in our DFT code. If that leaves no O or no metal, the most changed one is added, which is that within 4 Å whose 1s level the defect moves most, up or down. In, Ga and Zn count as bonded to O within 2.65, 2.35 and 2.5 Å, and to H within 2.45, 2.2 and 2.25, and H to O within 1.3.", "film's_making": "The film is modelled by 8 cubic, periodic and stoichiometric cells of 168 atoms, with no surface and no hydrogen of their own. A learned potential cooled each from a melt, at 10 K/ps from 1,900 to 700 K, at no pressure. r²SCAN relaxed the cells to zero pressure, though a cube keeps a shear stress of about 1 GPa, and aged them: it put a vacancy (neutral, and +2) or a proton at each O, or a hydride beside each metal atom, relaxed, undid that and relaxed again, and kept any form that was over 0.04 eV lower with no O–O or metal–metal bond. A wider search can still find lower ones. A sputtered or ALD film isn't made so, and its structure may differ.", "known_errors": "Against PySCF's r²SCAN with all electrons in 11 small molecules, the gradients at In, Ga and Zn were on average 10 to 12% too small with the usual potentials, and 2 to 4% with semicore ones, which free the next s and p shells. With either they were about 4% too small at O, and 3% too large at H. In four cells of amorphous InGaZnO₄, semicore potentials raised In's by 10%, Ga's by 9% and Zn's by 4%. No value here is corrected for that. In five defects' cells with the usual potentials, a cutoff of 600 eV or four k-points moved an element's in r²SCAN by under 1% on average. No larger cell was tried, and no second code has repeated a film.", "lab_check": "Against seven measured couplings of Zn, Ga and O in crystalline oxides and hydroxides, r²SCAN's median miss was 20%, which misses our bar of 15%, LAK's 20% and HSE06's 18%. r²SCAN's were 20 to 26% too small at three Ga, 43% at the one Zn, and up to 17% too large at three O. With semicore potentials, which we tried afterwards, its median miss was 18%. We found none at In or H, or in a film.", "series": "Quadrupole couplings: oxygen vacancies in amorphous In–Ga–Zn oxide (In:Ga:Zn = 3:1:1)", "cell": {"name": "cell 4, site 93", "atoms_with_no_defect": "In42 Ga14 Zn14 O98", "side_Å": 13.01, "film's_density_g/cm³": 6.27}, "charge": "+2", "metals_about_the_vacant_site_in_the_perfect_film": "In3", "atoms_within_4_Å_of_the_defect_or_described_below,_by_their_numbers_in_this_cell,_xyz_in_Å": "the vacant site: 0.00 0.00 0.00; O 70: 1.81 -0.25 0.13; In 32: -1.13 -0.97 1.48; In 41: 1.04 -1.10 -1.58; O 132: -2.04 0.78 0.60; In 16: -0.87 2.08 -0.57; O 106: 0.92 1.51 -1.65; O 108: 0.48 -2.20 1.65; O 100: -0.67 -1.16 -2.78; In 3: 2.65 1.69 -0.43; O 87: -0.40 2.70 1.74; In 25: 2.39 -1.29 1.83; O 139: -0.99 0.22 3.19; O 140: -2.24 1.46 -2.08; Zn 63: 1.11 1.79 2.78; O 123: -2.93 -1.89 1.52; O 107: 1.20 -3.23 -1.63; In 24: -2.23 1.86 2.58; O 127: 2.62 2.49 1.46", "nuclei": [{"nucleus": "¹⁷O of atom 132", "is": "the most changed O within 4 Å", "neighbours_(and_how_many_O_each_metal_has)": "In at 2.10 Å (5 O), In at 2.16 Å (4 O), In at 2.26 Å (6 O), In at 2.45 Å (6 O)", "from_the_defect_Å": 2.27, "in_the_perfect_film": "In at 2.09 Å (6 O), In at 2.14 Å (6 O), In at 2.18 Å (6 O), In at 2.48 Å (5 O)", "moved_from_there_Å": 0.45, "in_the_perfect_film_in_r²SCAN": {"C_Q_MHz": -2.79, "η": 0.31}, "C_Q_MHz": {"r²SCAN": 2.89, "LAK": 2.81, "HSE06": 2.95}, "η": {"r²SCAN": 0.43, "LAK": 0.52, "HSE06": 0.4}}, {"nucleus": "¹¹⁵In of atom 32", "is": "the most changed metal within 4 Å", "neighbours": "O at 2.02, 2.03, 2.09 and 2.16 Å; nearest metal In at 3.23 Å", "from_the_defect_Å": 2.1, "in_the_perfect_film": "O at 2.02, 2.03, 2.10, 2.11 and 2.48 Å; nearest metal In at 3.28 Å", "moved_from_there_Å": 0.09, "in_the_perfect_film_in_r²SCAN": {"C_Q_MHz": -261, "η": 0.18}, "C_Q_MHz": {"r²SCAN": 314, "LAK": 309, "HSE06": 334}, "η": {"r²SCAN": 0.68, "LAK": 0.67, "HSE06": 0.69}}], "other_atoms_within_4_Å": {"columns": "the atom (and its neighbours), its distance from the defect in Å, C_Q in MHz in the perfect film in r²SCAN, the same here in r²SCAN, LAK and HSE06, and η here in r²SCAN", "rows": ["O 70 (In3, was In3Zn) 1.83 2.40 -4.07 -3.79 4.40 0.98", "In 41 (5 O, was 6 O) 2.19 283 -252 -248 -268 0.70", "In 16 (5 O, was 6 O) 2.33 -270 -243 -239 -255 0.33", "O 106 (In3Ga) 2.42 2.94 -3.44 -3.33 -3.55 0.70", "O 108 (In2Zn) 2.79 4.17 -5.33 -5.07 -5.55 0.70", "O 100 (In3) 3.08 5.66 6.15 5.77 6.42 0.79", "In 3 (5 O) 3.17 200 196 195 207 0.75", "O 87 (In3Zn) 3.23 -2.15 -1.63 -1.59 -1.70 0.64", "In 25 (5 O) 3.28 124 -145 -142 -152 0.15", "O 139 (In2Ga) 3.35 -2.64 2.48 -2.24 2.69 0.96", "O 140 (In3) 3.39 5.70 5.79 5.43 6.01 0.36", "Zn 63 (4 O) 3.49 26.8 24.7 25.2 25.2 0.28", "O 123 (In3) 3.80 5.39 5.48 5.10 5.74 0.44", "O 107 (In2Zn2) 3.81 2.12 2.30 2.11 2.44 0.68", "In 24 (6 O) 3.89 187 -180 -177 -192 0.97", "O 127 (In2Zn2) 3.89 3.40 2.74 2.47 2.98 0.29"]}, "run_times": ["r²SCAN ground state, with core levels and field gradients, in VASP, 2 runs (167 to 168 atoms): 842 to 1,040 s each on 16 vCPUs (AMD EPYC, Intel Xeon).", "LAK ground state, with core levels and field gradients, in VASP (167 atoms): 1,136 s on 16 vCPUs (Intel Xeon).", "HSE06 ground state, with core levels and field gradients, in VASP (167 atoms): 3,276 s on 16 vCPUs (AMD EPYC)."]}